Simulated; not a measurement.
{"formula": "Co3C", "space_group": "Pnma", "property": "lattice thermal conductivity", "of": {"temperature_K": 300}, "method": {"name": "the phonons' Boltzmann equation with three-phonon, four-phonon and isotope scattering but none by electrons or spins, and wave-like tunnelling between branches, on forces from r²SCAN", "program": "The DFT code, phono3py 4.13 and FourPhonon 1.3, with our own scripts for the force constants", "known_error": "In our test on six metals, against the lattice's part in published calculations that have the electrons' scattering, three came within 15% and three were about 2 to 4 times too high, and four carbides and nitrides that we checked for their high values were 4 to 9 times too high."}, "notes": ["The conductivity is a mean over directions, for the perfect lattice as it is at 0 K, whether or not that survives to this temperature.", "The force constants were fitted to the forces in 86 randomly displaced supercells, without the long-range forces of Born charges, which need a gap.", "The forces are those of the ferromagnetic state that was calculated, at 0 K. Heat that the spins carry is left out, and so is their scattering of phonons. That scattering would lower the lattice's part, above all where the spins are disordered.", "In r²SCAN the crystal has no gap, or one of under 0.1 eV. Heat that electrons carry, which is most of a good metal's, is left out, and so is their scattering of phonons. In our test, InAs, InSb and black phosphorus, whose calculated gaps are under 0.1 eV, came within 13% of their measured conductivities. Cu, TiC and θ-TaN came within 15% of the lattice's part in published calculations that have that scattering, but W was 4 times as high. Al was about 2 to 3.5 times as high as published even without it. TiN, HfN, TaC and NbC, which were checked for their high values, were 4 to 9 times as high as published lattice parts.", "The strongest bonds set the cubic forces' share, which says little of a loosely held atom.", "The carriers' medians are weighted by the heat that each mode carries, and that of the free path needn't be the product of the other two. These medians follow whichever modes still carry the heat, so more scattering can raise them.", "Branches are counted from the lowest at each wavevector.", "The phonons' mesh has 567 wavevectors, and a listed mode's share of the heat is that of all its equivalent wavevectors together. The modes nearest Γ also stand for the longer waves that the mesh misses, so their shares, and those of the lowest frequencies, depend on the mesh.", "Tunnelling between branches is in the conductivity, and is left out of the shares of the heat and of the medians.", "The grains' walls are taken to scatter every phonon. The values by axis within one grain have the bulk crystal's tunnelling.", "An element's sites are numbered in the order in which the structure lists them.", "The heat capacity and the diffusivity too are the vibrations' alone.", "The supercells' electrons are smeared by 0.2 eV, which weakens any anomaly that comes from the Fermi surface.", "Wavevectors q are in the reciprocal axes of the conventional cell.", "The remaining notes are on the crystal's structure and ground state.", "r²SCAN puts the magnetic metals Cr, Fe and Co too low in energy beside many of their compounds, so one that has been made can seem unstable, most of all where that element is among its competing phases.", "r²SCAN can give a metal moments that are too large, or that the real one lacks, and can choose the wrong order."], "caution": "The crystal's structure or ground state is in some doubt; see the notes after the results.", "values": {"conductivity_W_per_m_K": 4.3, "conductivity_by_axis_W_per_m_K": {"a": 4.6, "b": 4.8, "c": 3.5}, "isotopically_pure_conductivity_W_per_m_K": 4.3, "conductivity_in_100_nm_grains_W_per_m_K": 3.5, "conductivity_by_axis_within_one_100_nm_grain_W_per_m_K": {"a": 3.8, "b": 4.0, "c": 2.9}, "frequency_below_which_heat_is_carried_in_100_nm_grains_cm-1": {"50%": 100, "90%": 204}, "percent_of_heat_by_the_lowest_three_branches_in_100_nm_grains": 56, "lattice_thermal_diffusivity_mm2_per_s": 1.1, "isochoric_heat_capacity_MJ_per_m3_K": 3.91, "heat_carriers": {"median_free_path_nm": 10, "median_speed_km_per_s": 3.1, "median_lifetime_ps": 3.0, "percent_of_heat_capacity_that_carries_half_the_heat": 1.2}, "frequency_below_which_heat_is_carried_cm-1": {"50%": 85, "90%": 195}, "percent_of_heat_by_frequency_cm-1": {"0 to 50": 23, "50 to 75": 20, "75 to 100": 14, "100 to 125": 14, "125 to 150": 8, "150 to 175": 5, "175 to 200": 7, "200 to 225": 4, "225 to 250": 2, "over 250": 3}, "percent_of_heat_by_branch": {"1": 20, "2": 22, "3": 20, "4": 7, "5": 7, "6": 1, "7 to 48": 21}, "modes_that_carry_the_most_heat": [{"branch": 3, "at": "q = (0, 1/7, 0)", "equivalent_wavevectors": 2, "frequency_cm-1": 47, "speed_km_per_s": 6.5, "lifetime_ps": 18, "percent_of_heat": 3.3}, {"branch": 3, "at": "q = (0, 0, 1/9)", "equivalent_wavevectors": 2, "frequency_cm-1": 56, "speed_km_per_s": 6.6, "lifetime_ps": 10, "percent_of_heat": 2.3}, {"branch": 3, "at": "q = (1/9, 0, 0)", "equivalent_wavevectors": 2, "frequency_cm-1": 52, "speed_km_per_s": 6.8, "lifetime_ps": 11, "percent_of_heat": 2.3}, {"branch": 2, "at": "q = (0, 0, 1/9)", "equivalent_wavevectors": 2, "frequency_cm-1": 32, "speed_km_per_s": 3.7, "lifetime_ps": 27, "percent_of_heat": 2.1}, {"branch": 3, "at": "q = (1/9, 1/7, 0)", "equivalent_wavevectors": 4, "frequency_cm-1": 71, "speed_km_per_s": 6.4, "lifetime_ps": 6.0, "percent_of_heat": 1.9}, {"branch": 1, "at": "q = (1/9, 0, 0)", "equivalent_wavevectors": 2, "frequency_cm-1": 28, "speed_km_per_s": 3.7, "lifetime_ps": 29, "percent_of_heat": 1.8}, {"branch": 2, "at": "q = (0, 1/7, 0)", "equivalent_wavevectors": 2, "frequency_cm-1": 28, "speed_km_per_s": 3.8, "lifetime_ps": 28, "percent_of_heat": 1.8}, {"branch": 2, "at": "q = (1/9, 0, 0)", "equivalent_wavevectors": 2, "frequency_cm-1": 29, "speed_km_per_s": 3.7, "lifetime_ps": 27, "percent_of_heat": 1.7}], "heat_capacity_weighted_anharmonic_linewidth_percent_of_frequency": 3.3, "cubic_forces_at_classical_thermal_displacements_percent_of_harmonic": 21, "four_phonon_percent_of_heat_carrying_phonons_scattering": 13, "tunnelling_percent_of_conductivity": 10}, "structure": {"cell": {"a": 4.898, "b": 6.645, "c": 4.432}, "sites": [["Co", "4c", 0.0361, 0.25, 0.1594], ["Co", "8d", 0.1822, 0.0695, 0.6657], ["C", "4c", 0.3795, 0.25, 0.9444]], "relaxed_in": "r²SCAN", "starting_structure": "a calculated one from the Materials Project"}, "ground_state": {"method": "r²SCAN", "program": "dft", "energy_above_hull_meV_per_atom": 234, "magnetic_order": "ferromagnetic"}, "notes_on_the_results": {"notes": ["The conductivity would be 17% higher without four-phonon scattering, and unchanged in the relaxation-time approximation.", "Our own correction for the longest sound waves, which phono3py's mesh samples poorly, gives 11% of the conductivity.", "Tunnelling isn't calculated again for the mean values without four-phonon scattering, with one isotope of each element and in grains, but is held at 0.42 W/(m K).", "By the fitted force constants, the lowest optical mode at Γ is 82 cm⁻¹, with 87% of its kinetic energy on Co (87% on Co2) and 13% on C; and the lowest mode of the waves that double the cell, at q = (0, 0, 1/2), is 51 cm⁻¹, moving the atoms mostly along b, with 88% of its kinetic energy on Co (65% on Co2 and 23% on Co1) and 12% on C.", "A separate calculation of its harmonic spectrum, by frozen waves, found no imaginary mode at its own wavevectors.", "The remaining notes are on the crystal's structure and ground state.", "Learned potentials relaxed some other structures of this formula and put them higher, and DFT didn't calculate them, so one may still be lower."]}, "run_times": {"this_property": ["Drawing of randomly displaced supercells: 2 s on 4 vCPUs (AMD EPYC).", "r²SCAN single point, 88 runs (spin-polarised): from 66 s (48 atoms, 36 k-points) to 6.3 min (80 atoms, 40 k-points) on 16 vCPUs (AMD EPYC), summing to 4.5 h.", "r²SCAN single point, 2 runs (80 atoms, 80 k-points, spin-polarised): 4.8 to 6.6 min each on 32 vCPUs (AMD EPYC).", "phono3py and FourPhonon, phonon Boltzmann transport with three-phonon scattering and randomly sampled four-phonon processes, after a fit of force constants to given forces (16 atoms, 567 three-phonon q-points): 3.9 min on 16 vCPUs (Intel Xeon).", "Together these used 79 vCPU-hours."]}}